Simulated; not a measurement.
{"formula": "Ge", "crystal": "Ge", "space_group": "Fd-3m", "property": "how much a point defect lowers the lattice thermal conductivity", "of": {"defect": "As on Ge's site", "site": "8a (0.125, 0.125, 0.125)", "charge": 1, "unpaired_electrons": 0, "guest's_distance_from_that_site_in_r²SCAN_Å": 0.0, "masses_amu": {"As": 74.9, "Ge": 72.6}, "1e20_per_cm3_as_percent_of_the_atoms": 0.23}, "series": ["Defects on Ge's site in Ge, at a charge of +1, as scatterers of heat", "As on Ge's site in Ge, at each charge, as a scatterer of heat", "As on Ge's site in different crystals, at a charge of +1, as a scatterer of heat"], "method": {"programs": "VASP 6.6.1 for the forces, phono3py 4.13 for three-phonon scattering and the Boltzmann equation, FourPhonon 1.3 for four-phonon scattering, and our own scripts for the sum over the three lowest branches, isotope scattering (by Tamura's formula), relaxations, force constants and T-matrix", "steps": ["The defect's spin and starting structure were taken from a separate search of ours in VASP, among several structures. By that search's energies in r²SCAN, set against HSE06's band edges, this is its stable charge for Fermi levels from 0 to 0.76 eV above the valence-band top, in a gap of 0.76 eV.", "It was relaxed in r²SCAN in supercells of 64 and 216 sites, and from r²SCAN's structure in HSE06 and in PBEsol in 64, each at that method's own lattice constants, in a uniform background charge. Since one k-point can distort a defect in the small supercell, r²SCAN relaxed it there with 4 symmetric ones, and the force that one alone then leaves was taken out of the other two methods' relaxations. Its distances and stretching constants are given for the large supercell in r²SCAN, and for the small one in the other two.", "In each of those, force constants were calculated for the guest and its first neighbours, and for any far-moved or spin-bearing atoms and their neighbours, by moves of ±0.02 Å, with symmetry used for equivalent atoms. In r²SCAN's small supercell that was done for the nearest 17 atoms, out to about the second neighbours, and every method takes the outer ones' part from there. HSE06 and PBEsol take the change from the small supercell to the large one from r²SCAN. Further out, to about 11 Å, the change in the force constants comes from the defect's strain and the pure crystal's third-order constants.", "Each phonon's rate of scattering is the T-matrix's, which holds to all orders for one defect in an endless crystal (after Mingo and others, 2010). It's averaged over the defect's orientations, multiplied by the concentration, and added to the phonon's other rates. A rate that is given for a frequency is a weighted mean over the phonons within about 12% of it, each scaled to it as the fourth power (or within about 20% and as the square, for the pure crystal's). So near a sharp resonance it can be far from the rate at that very frequency. Mass and bonds interfere, so their separate parts don't add up to the whole. A resonance here is a frequency at which one scattering channel's phase shift rises through an odd multiple of π/2, where that channel scatters as strongly as it can. It may be sharp or very broad, and is counted only if the shift goes on by at least 0.1π before it falls back. The shifts are found with the crystal's spectrum smoothed over about 0.2% of its highest frequency, so a resonance that needs a sharper feature of that spectrum, such as a flat band's edge, isn't counted. In 200 tests on coarser grids of frequencies and wavevectors, 96% gave the same result within 3%. In the others the lowest resonance moved by up to 60%, or was found on only one grid.", "The pure crystal was relaxed in each method, at 0 K and with no thermal expansion. HSE06's was relaxed in r²SCAN with the hybrid's change in the forces and stress added, as found in a supercell of 64 atoms.", "Its harmonic force constants come from moving each atom by ±0.02 Å, in r²SCAN in a supercell of 216 atoms. HSE06's and PBEsol's are those, plus the method's own difference from r²SCAN in 64 atoms. Each supercell has one k-point, away from Γ, and a cutoff of 420 eV. The host's Ge has its d shell in the PAW core.", "Its third- and fourth-order constants were fitted to the forces in small, randomly shaken supercells, in r²SCAN and in PBEsol. HSE06 has no fit of its own. It takes r²SCAN's, with the third order multiplied by 1.01, the ratio of the two methods' cubic forces in one shaken supercell.", "The conductivity is the lattice's alone, with three-phonon, four-phonon and natural isotope scattering, and is a mean over directions unless one is named. Relaxation times were summed over a mesh of 29,791 wavevectors, except in the three lowest branches, which our own script summed over 6,000 distinct ones that crowd towards Γ. There the three- and four-phonon rates are interpolated, with the three-phonon ones near Γ calculated on meshes two and four times as fine. For longer waves than were calculated, both are taken to fall as the square of the frequency. What the full solution of the Boltzmann equation adds to the relaxation times' result was taken from a mesh of 9,261 wavevectors, and the tunnelling between branches was added."], "known_error": "This method missed our pass mark against measurements at 300 K. For 11 impurities that give few free carriers, r²SCAN's added thermal resistivity is typically off by a factor of 1.6, either way, where the mark was 1.5. The worst three are off by 2.5 to 3, and the conductivity itself typically by 22%. Of 21 pairs of their samples that differ clearly, 15 are in the right order. A twelfth impurity gave no result. It's much worse for dopants that give free carriers. For five in Si, 3C-SiC and GaN, the measured added resistivity is typically four times r²SCAN's, and can be far more, probably because the carriers' own scattering is left out. So these values aren't those of a crystal with that many free carriers. The change in the force constants is cut off beyond the nearest atoms, in every method alike. Against r²SCAN's own forces for a frozen sound wave, on ten dopants, that put the bonds' part of the scattering off by about 10% in the middle of the acoustic band, and by a typical factor of 1.5 (2.7 at worst) at the lowest frequencies tested, either way. Against published calculations of 12 defects, r²SCAN's added resistivity is within 40% for nine. For three shallow dopants it's about two to four times smaller than theirs, which we haven't explained."}, "results": {"r²SCAN": {"mean_conductivity_at_300_K_without_free_carriers_W_per_m_K": {"pure": 57.9, "1e17 per cm³": 57.9, "1e18 per cm³": 57.9, "1e19 per cm³": 57.6, "1e20 per cm³": 55.4, "1e21 per cm³": 45.0}, "defects_per_cm3_that_lower_it_by": {"a tenth": 2.9e+20, "half": "over 1e21"}, "with_1e20_defects_per_cm3": {"fall_at_300_K_percent": 4.4, "added_thermal_resistivity_at_300_K_m_K_per_kW": 0.79, "conductivity_at_300_K_with_part_of_the_scattering_W_per_m_K": {"the change of mass alone": 57.9, "the change of the bonds alone": 55.4}, "other_conductivities_W_per_m_K": {"at 200 K": {"pure": 90.7, "with_defects": 85.7}, "at 400 K": {"pure": 42.4, "with_defects": 40.9}, "at 600 K": {"pure": 27.0, "with_defects": 26.4}, "with boundaries that limit free paths to 20 nm, at 300 K": {"pure": 8.64, "with_defects": 8.27}, "with boundaries that limit free paths to 100 nm, at 300 K": {"pure": 19.9, "with_defects": 18.8}, "with boundaries that limit free paths to 1000 nm, at 300 K": {"pure": 37.5, "with_defects": 35.4}}, "below_which_half_of_the_heat_is_carried_by_relaxation_times_at_300_K": {"frequency_THz": {"pure": 1.7}, "free_path_nm": {"pure": 270}}, "mean_scattering_rates_of_phonons_at_300_K_per_ns": {"0.5 THz": {"by_the_defects": 0.00064, "by_their_mass_alone": 1.1e-05, "by_their_bonds_alone": 0.00063, "in_the_pure_crystal": 0.72}, "1 THz": {"by_the_defects": 0.014, "by_their_mass_alone": 0.0002, "by_their_bonds_alone": 0.014, "in_the_pure_crystal": 3.2}, "1.5 THz": {"by_the_defects": 0.12, "by_their_mass_alone": 0.0014, "by_their_bonds_alone": 0.11, "in_the_pure_crystal": 8.7}, "2 THz": {"by_the_defects": 1.7, "by_their_mass_alone": 0.012, "by_their_bonds_alone": 1.7, "in_the_pure_crystal": 21}, "3 THz": {"by_the_defects": 2.8, "by_their_mass_alone": 0.033, "by_their_bonds_alone": 3.0, "in_the_pure_crystal": 58}, "4 THz": {"by_the_defects": 1.0, "by_their_mass_alone": 0.014, "by_their_bonds_alone": 0.98, "in_the_pure_crystal": 55}}}, "lowest_resonance": "none up to 5 THz, below which over 90% of the pure crystal's heat is carried", "the_guest's_neighbours": [{"to": "4 Ge", "distance_Å": 2.51, "stretching_constant_eV_per_Å2": 5.2}], "Ge's_neighbours_in_the_pure_crystal": [{"to": "4 Ge", "distance_Å": 2.46, "stretching_constant_eV_per_Å2": 6.8}], "principal_stiffnesses_against_moving_that_atom_alone_eV_per_Å2": {"As": [10.5, 10.5, 10.5], "Ge in the pure crystal": [11.7, 11.7, 11.7]}}, "HSE06": {"mean_conductivity_at_300_K_without_free_carriers_W_per_m_K": {"pure": 63.6, "1e17 per cm³": 63.6, "1e18 per cm³": 63.6, "1e19 per cm³": 63.3, "1e20 per cm³": 61.0, "1e21 per cm³": 49.7}, "defects_per_cm3_that_lower_it_by": {"a tenth": 3e+20, "half": "over 1e21"}, "with_1e20_defects_per_cm3": {"fall_at_300_K_percent": 4.2, "added_thermal_resistivity_at_300_K_m_K_per_kW": 0.69, "conductivity_at_300_K_with_part_of_the_scattering_W_per_m_K": {"the change of mass alone": 63.6, "the change of the bonds alone": 61.0}, "other_conductivities_W_per_m_K": {"at 200 K": {"pure": 99.6, "with_defects": 94.3}, "at 400 K": {"pure": 46.5, "with_defects": 45.0}, "at 600 K": {"pure": 29.7, "with_defects": 29.1}, "with boundaries that limit free paths to 20 nm, at 300 K": {"pure": 8.86, "with_defects": 8.51}, "with boundaries that limit free paths to 100 nm, at 300 K": {"pure": 20.7, "with_defects": 19.6}, "with boundaries that limit free paths to 1000 nm, at 300 K": {"pure": 39.8, "with_defects": 37.6}}, "below_which_half_of_the_heat_is_carried_by_relaxation_times_at_300_K": {"frequency_THz": {"pure": 1.7}, "free_path_nm": {"pure": 320}}, "mean_scattering_rates_of_phonons_at_300_K_per_ns": {"0.5 THz": {"by_the_defects": 0.00056, "by_their_mass_alone": 1e-05, "by_their_bonds_alone": 0.00054, "in_the_pure_crystal": 0.64}, "1 THz": {"by_the_defects": 0.012, "by_their_mass_alone": 0.00019, "by_their_bonds_alone": 0.012, "in_the_pure_crystal": 2.8}, "1.5 THz": {"by_the_defects": 0.1, "by_their_mass_alone": 0.0013, "by_their_bonds_alone": 0.098, "in_the_pure_crystal": 8.0}, "2 THz": {"by_the_defects": 1.5, "by_their_mass_alone": 0.011, "by_their_bonds_alone": 1.6, "in_the_pure_crystal": 18}, "3 THz": {"by_the_defects": 3.2, "by_their_mass_alone": 0.034, "by_their_bonds_alone": 3.5, "in_the_pure_crystal": 58}, "4 THz": {"by_the_defects": 0.97, "by_their_mass_alone": 0.019, "by_their_bonds_alone": 0.98, "in_the_pure_crystal": 53}}}, "lowest_resonance": "none up to 5 THz, below which over 90% of the pure crystal's heat is carried", "the_guest's_neighbours": [{"to": "4 Ge", "distance_Å": 2.5, "stretching_constant_eV_per_Å2": 5.6}], "Ge's_neighbours_in_the_pure_crystal": [{"to": "4 Ge", "distance_Å": 2.46, "stretching_constant_eV_per_Å2": 7.2}], "principal_stiffnesses_against_moving_that_atom_alone_eV_per_Å2": {"As": [11.2, 11.2, 11.2], "Ge in the pure crystal": [12.1, 12.1, 12.1]}}, "PBEsol": {"mean_conductivity_at_300_K_without_free_carriers_W_per_m_K": {"pure": 48.4, "1e17 per cm³": 48.4, "1e18 per cm³": 48.4, "1e19 per cm³": 48.2, "1e20 per cm³": 46.5, "1e21 per cm³": 38.2}, "defects_per_cm3_that_lower_it_by": {"a tenth": 3.1e+20, "half": "over 1e21"}, "with_1e20_defects_per_cm3": {"fall_at_300_K_percent": 4.0, "added_thermal_resistivity_at_300_K_m_K_per_kW": 0.85, "conductivity_at_300_K_with_part_of_the_scattering_W_per_m_K": {"the change of mass alone": 48.4, "the change of the bonds alone": 46.5}, "other_conductivities_W_per_m_K": {"at 200 K": {"pure": 77.1, "with_defects": 73.1}, "at 400 K": {"pure": 35.0, "with_defects": 34.0}, "at 600 K": {"pure": 21.8, "with_defects": 21.4}, "with boundaries that limit free paths to 20 nm, at 300 K": {"pure": 7.3, "with_defects": 7.03}, "with boundaries that limit free paths to 100 nm, at 300 K": {"pure": 16.0, "with_defects": 15.2}, "with boundaries that limit free paths to 1000 nm, at 300 K": {"pure": 30.3, "with_defects": 28.7}}, "below_which_half_of_the_heat_is_carried_by_relaxation_times_at_300_K": {"frequency_THz": {"pure": 1.4}, "free_path_nm": {"pure": 370}}, "mean_scattering_rates_of_phonons_at_300_K_per_ns": {"0.5 THz": {"by_the_defects": 0.00088, "by_their_mass_alone": 1.4e-05, "by_their_bonds_alone": 0.00086, "in_the_pure_crystal": 0.77}, "1 THz": {"by_the_defects": 0.021, "by_their_mass_alone": 0.00027, "by_their_bonds_alone": 0.02, "in_the_pure_crystal": 3.5}, "1.5 THz": {"by_the_defects": 0.23, "by_their_mass_alone": 0.0025, "by_their_bonds_alone": 0.23, "in_the_pure_crystal": 12}, "2 THz": {"by_the_defects": 4.2, "by_their_mass_alone": 0.021, "by_their_bonds_alone": 4.3, "in_the_pure_crystal": 34}, "3 THz": {"by_the_defects": 2.2, "by_their_mass_alone": 0.034, "by_their_bonds_alone": 2.4, "in_the_pure_crystal": 80}, "4 THz": {"by_the_defects": 0.98, "by_their_mass_alone": 0.0086, "by_their_bonds_alone": 0.87, "in_the_pure_crystal": 99}}}, "lowest_resonance": "none up to 4.3 THz, below which over 90% of the pure crystal's heat is carried", "the_guest's_neighbours": [{"to": "4 Ge", "distance_Å": 2.51, "stretching_constant_eV_per_Å2": 5.2}], "Ge's_neighbours_in_the_pure_crystal": [{"to": "4 Ge", "distance_Å": 2.47, "stretching_constant_eV_per_Å2": 6.6}], "principal_stiffnesses_against_moving_that_atom_alone_eV_per_Å2": {"As": [10.0, 10.0, 10.0], "Ge in the pure crystal": [10.9, 10.9, 10.9]}}}, "agreement": "At 300 K, 1e20 of these defects per cm³ lower the mean conductivity by 4.4% in r²SCAN, 4.2% in HSE06 and 4% in PBEsol. So the methods roughly agree on the added resistivity, whose largest value is 1.23 times the smallest. Beside that of the Ge that it replaces, the guest's mean stiffness is 10% lower in r²SCAN, 8% lower in HSE06 and 9% lower in PBEsol. In every method the change of the bonds alone scatters more than that of mass. None of them has a resonance in the range that was searched.", "structure": {"host": {"cell_in_Å": {"r²SCAN": {"a": 5.68}, "HSE06": {"a": 5.675}, "PBEsol": {"a": 5.701}}, "sites_in_r²SCAN": [["Ge", "8a", 0.125, 0.125, 0.125]], "origin_choice": 2, "starting_structure": "a measured one from the Crystallography Open Database"}, "the_guest's_place_in_r²SCAN_as_fractions_of_the_cell": [0.125, 0.125, 0.125], "nearby_atoms_in_r²SCAN_in_Å_from_the_guest_with_x_along_a_and_y_in_the_plane_of_a_and_b": [["As", 0.0, 0.0, 0.0], ["Ge", 1.45, -1.45, 1.44], ["Ge", 1.45, 1.44, -1.45], ["Ge", -1.45, 1.45, 1.45], ["Ge", -1.44, -1.45, -1.45], ["Ge", 0.02, 2.85, 2.85], ["Ge", 0.03, -2.85, -2.85], ["Ge", -2.84, -2.85, 0.02], ["Ge", -2.85, -0.02, 2.85], ["Ge", 2.85, 2.85, 0.02], ["Ge", 2.85, -0.02, -2.85], ["Ge", -0.02, 2.85, -2.85], ["Ge", -2.84, 0.02, -2.85], ["Ge", -2.85, 2.85, -0.02], ["Ge", -0.02, -2.85, 2.85], ["Ge", 2.85, -2.85, -0.03], ["Ge", 2.85, 0.02, 2.85]]}, "notes": {"on all the methods": ["These values are for this defect alone, spread at random, with no clusters or precipitates. The higher concentrations may be far more than the crystal can dissolve.", "A charged defect comes with free carriers or with other defects that balance its charge, and their own scattering is left out, as is any heat that carriers conduct. For a shallow dopant, the free carriers can scatter more than the dopant does.", "Spin–orbit coupling is left out.", "In r²SCAN, the added resistivity at 1e20 per cm³ changes by 1.6% without the finest mesh of wavevectors, by relaxation times, and by 1.9% if the second neighbours' own force constants come from the strain alone.", "The pure crystal's band gap closes, or nearly so, at Γ in PBEsol. The supercells' k-points avoid Γ, and have a gap.", "The pure crystal's own force constants and scattering rates were calculated once beforehand, in 178 core-hours, which the runs below leave out.", "VASP prints its BRMIX warning once in a charged cell's first, rough run, since that starts from neutral atoms' density. That one is harmless."]}, "run_times": ["r²SCAN relaxation in VASP, 2 runs (64 to 216 atoms): 260 to 637 s each on 32 vCPUs (AMD EPYC, Intel Xeon).", "r²SCAN relaxation in VASP (64 atoms): 88 s on 16 vCPUs (AMD EPYC).", "r²SCAN force constants in VASP (64 atoms): 664 s on 16 vCPUs (AMD EPYC).", "the change in the force constants, and the supercell's stability, 4 runs: 1 to 3 s each on 4 vCPUs (AMD EPYC, Intel Xeon).", "r²SCAN force constants in VASP, 2 runs (216 atoms): 1,461 to 1,705 s each on 32 vCPUs (AMD EPYC).", "the T-matrix, and the Boltzmann equation in phono3py, 3 runs: 298 to 402 s each on 16 vCPUs (AMD EPYC, Intel Xeon).", "the scattering's phase shifts, for any resonances, 3 runs: 78 to 101 s each on 16 vCPUs (AMD EPYC, Intel Xeon).", "HSE06 relaxation in VASP (64 atoms): 390 s on 16 vCPUs (Intel Xeon).", "HSE06 force constants in VASP (64 atoms): 1,454 s on 16 vCPUs (AMD EPYC).", "PBEsol relaxation in VASP (64 atoms): 68 s on 16 vCPUs (AMD EPYC).", "PBEsol force constants in VASP (64 atoms): 151 s on 16 vCPUs (AMD EPYC)."]}